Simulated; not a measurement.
{"fragment": "CHC", "formula": "C2H", "covered_by": "O*, 12 in the cell, or 11.8 a nm²", "face": "Ru(0001)", "about": "Part of a network of reactions for the thermal atomic layer deposition of Ru on itself. The slab was cut from the crystal at rev-vdW-DF2's lattice (a = 2.711, c = 4.276 Å), and is 6.4 Å thick, with its lowest 50% of atoms held. In rev-vdW-DF2's tests of this slab with Cl, CO and an adatom, a finer k-mesh than the energies' moved an energy of adsorption by up to 0.01 eV (0.5%), a wider cell (where the site was the same) by 0.01 eV (0.6%), and more held layers by 0.07 eV (3.3%), where the percentages are of those energies' mean size.", "method": "Plane-wave PAW DFT in our DFT code. rev-vdW-DF2 made the structures and vibrations, from starts that learned potentials proposed, and r²SCAN+rVV10, optB88-vdW and RPBE are single points on those structures. optB88-vdW is close kin to rev-vdW-DF2, so their agreement shows little. RPBE has no dispersion, so it binds large fragments too weakly, to the slab and to each other. A star marks what is adsorbed. Energies are electronic, with no zero-point energy unless they say so. PET-MAD ran with D3 dispersion. The slab is Ru64, with its lowest 32 atoms held, in a cell of 1.02 nm² by 22.5 Å, with a dipole correction. Its k-mesh is 2×2 shifted for structures and 3×3 shifted for energies, which are extrapolated from a Gaussian smearing of 0.2 eV. Each energy had a search for lower electronic states. rev-vdW-DF2's also tested for a magnet, and the other methods have spin only where it found one. In a bond or a structure the slab's atoms are marked (s) and the layer's (l), and z is from the slab's highest atom under the layer alone. Atoms count as bonded within 1.22 times the sum of their covalent radii plus 0.1 Å, and hollows of different stacking aren't told apart. Wavenumbers are with the slab held still, so by the reduced mass the stretch of a bond to one of its atoms is too low, by up to about half where that atom is much the lighter. The layer is held still too, so the stretch of a heavy atom's bond to one of its light atoms can be several times too low. The layer's copies are spectators, and whatever the equation names is added to them. Every structure has that same count, which stay whole on the slab but are arranged anew, and its energy is taken against the layer alone, as its own search arranged it, which needn't be the lowest way. What is added can squeeze the spectators into the rest of a small cell, which can cost more than on a wide face at this coverage. Only a metal atom that is added, bare or in a complex, may bond to spectators, and not if one of its ligands is their like. Any other bond to one counts as another species, and so as another step. Whether such a layer would form, or last at a process's temperature, isn't tested here.", "the_layer_alone_in_rev-vdW-DF2": {"copies_by_their_bonds": {"O to 3 Ru": 12}}, "known_errors": ["Against 9 binding energies of H, O and small molecules on Ru, Rh and Ir, derived from measurements, the mean absolute error was 0.33 eV (29% of the mean size) in rev-vdW-DF2, 0.49 (43%) in r²SCAN+rVV10, 0.33 (29%) in optB88-vdW and 0.29 (25%) in RPBE. In rev-vdW-DF2, all of them were too strong. RPBE's error is mostly that of NH₃ and two alkanes, which it binds too weakly or not at all. In rev-vdW-DF2, 7 differences between them of over 0.2 eV (0.61 on average) were 25% off, and 100% had the right sign. So rev-vdW-DF2 missed our pass mark (0.2 eV and 25%, with differences under 50% off and 85% right in sign). Trends between faces are barely tested. No measured case had a halogen, a precursor or a large ligand, or was on Mo or a compound.", "That check is of clean faces. Among spectators only two values were checked, water's binding among O on Ru and CO's barrier to burning among O on Rh (with 0.44 of a layer, against the measured 0.5), and the mean absolute error was 0.18 eV (20% of the mean size) in rev-vdW-DF2, 0.33 (37%) in r²SCAN+rVV10, 0.18 (21%) in optB88-vdW and 0.27 (30%) in RPBE. These are too few for a pass.", "A lower arrangement may exist. A fragment that is no step's reactant has seldom had such a start.", "Of 161 random states and tops on covered faces, a search twice as long from another seed found one lower by over 0.1 eV for 29 (18%), by 1.12 eV at most, and only a higher one for 25. It found one for 1 of the 2 that had none.", "In 14 random cases with no spin in the narrower cells, VASP's r²SCAN+rVV10 gave the saddles' heights over their two ends within 0.008 eV of this program's on average (1.0% of their mean size), and 0.04 eV at worst."], "search": "The learned potential PET-MAD relaxed 56 starts, and then 32 changes to the lowest. Some were set aside, as it bonded to a spectator (2 starts); a spectator rose out of contact with the slab (1 start). Another learned potential relaxed the lowest again. DFT relaxed 5 of the proposed structures.", "reaction": "2 CH4(g) → CHC* + 3.5 H2(g)", "its_energy_eV": {"covered": {"rev-vdW-DF2": 3.64, "r²SCAN+rVV10": 3.77, "optB88-vdW": 3.72, "RPBE": 4.47, "range": "0.83 eV, 21% of their mean size (0.13 eV without RPBE)", "signs": "agree"}, "clean": {"rev-vdW-DF2": 1.84, "r²SCAN+rVV10": 1.99, "optB88-vdW": 1.96, "RPBE": 2.58}}, "rise_from_the_clean_face_eV": {"rev-vdW-DF2": 1.81, "r²SCAN+rVV10": 1.78, "optB88-vdW": 1.76, "RPBE": 1.89, "range": "0.13 eV, 7% of their mean size (0.05 eV without RPBE)", "signs": "agree"}, "in_rev-vdW-DF2": {"bonded": "C to 3 Ru; C to 2 Ru", "bonded_on_the_clean_face": "C to 3 Ru (×2)", "bonds_to_the_slab_Å": {"C1–Ru(s)": [1.92, 2.25, 2.25], "C2–Ru(s)": [2.15, 2.15]}, "own_bonds_Å": {"C1–C2": 1.33, "C2–H3": 1.09}, "bader_charge_e": -0.41, "bader_charges_e": {"C1": -0.33, "C2": -0.26, "H3": 0.18}, "work_function_eV": {"the_layer_alone": 6.48, "with_it": 6.04}, "wavenumbers_cm-1": "271 296 328 450 531 711 869 1485 3165", "to_the_nearest_spectators_Å": ["C2–O(l) 2.81", "C2–O(l) 2.81", "C2–O(l) 3.35"], "structure_Å": "C1 0.00 0.00 1.42; C2 1.11 -0.64 1.75; H3 1.70 -0.98 2.60; Ru(s) 0.41 -1.72 0.03; Ru(s) -0.99 0.57 -0.13; Ru(s) 1.70 0.51 0.03; O(l) 3.05 1.32 1.21; O(l) 0.38 -3.30 1.21; O(l) 4.40 -1.01 1.22"}, "run_times": ["a search for a fragment's layers with the learned potential PET-MAD (82 atoms): 707 s on 16 vCPUs (AMD EPYC).", "anneals by molecular dynamics, and relaxations with a learned potential, and not DFT (76 atoms): 113 s on one shared H100.", "relaxations with a learned potential, and not DFT, 2 runs (76 to 79 atoms): 1 to 2 s each on one shared H100.", "rev-vdW-DF2 relaxation of a slab in our DFT code, 9 runs (76 to 79 atoms): 34 to 154 s each on 16 vCPUs (AMD EPYC, Intel Xeon).", "rev-vdW-DF2 single point on a slab in our DFT code, with a search for lower electronic states, 3 runs (76 to 79 atoms): 17 to 585 s each on 16 vCPUs (AMD EPYC, Intel Xeon).", "a search for a fragment's poses with the learned potential PET-MAD (67 atoms): 72 s on 16 vCPUs (AMD EPYC).", "a search for a fragment's poses among spectators with the learned potential PET-MAD (79 atoms): 177 s on 16 vCPUs (Intel Xeon).", "r²SCAN+rVV10 single point on a slab in our DFT code, with a search for lower electronic states, 2 runs (76 to 79 atoms): 132 to 148 s each on 16 vCPUs (AMD EPYC).", "optB88-vdW single point on a slab in our DFT code, with a search for lower electronic states, 2 runs (76 to 79 atoms): 44 to 128 s each on 16 vCPUs (AMD EPYC, Intel Xeon).", "RPBE single point on a slab in our DFT code, with a search for lower electronic states, 2 runs (76 to 79 atoms): 33 to 36 s each on 16 vCPUs (AMD EPYC).", "rev-vdW-DF2 force constants of an adsorbate by finite differences in our DFT code (79 atoms): 250 s on 16 vCPUs (AMD EPYC)."]}